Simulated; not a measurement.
{"series": "A molecule breaks one of a surface atom's bonds (the etchant: HF; the proton's relay: none; the surface: β-Si₃N₄(0001) with 6.0 NH₂ and 6.0 NH per nm²; the site: 1; the bond: to *N (a back bond); the atom's end groups: F₂; the atom's bonds to the solid: 2; the earlier steps: 1 × HF)", "what_changes": "the reacting element", "about": "These values are gathered from the members' own records, and the series may have further members that aren't given here. A pair of members is compared in the methods that have both. The methods disagree on it if two put it in opposite orders, each by more than any stated margin, and it's otherwise too close to tell if one is within that margin. Signs are counted likewise. A percentage is null where the mean size is within the margin. Agreement between methods doesn't show that they're right.", "quantities": [{"quantity": "the adsorption energy, in eV", "methods_and_checks": ["Plane-wave PAW DFT on slabs in VASP 6.6.1, with no zero-point terms. A learned potential proposed the structures, r²SCAN+rVV10 converged them, and any other method is a single point on those. Where 17 saddles from the same search were set against experiments, mostly for small molecules on silicon and metals, r²SCAN+rVV10's energy from the gas was off by 0.38 eV on average (70% of their mean size), and too low in 16. Against seven measured activation energies of eliminations from silanes, halodisilanes and germanes in the gas, r²SCAN+rVV10 with zero-point terms was off by 0.18 eV on average (8%), and missed our mark on the changes between like reactions (0.28 eV off, or about 100% of their mean size). On those molecules ωB97M-V (7%) and CCSD(T) (5%) met our marks. The highest step of one atom's removal didn't predict the measured activation energies of eight whole etches of Si and SiO₂, and missed our mark. Three of those, all by halogens or their atoms, had a stage for which no path to a stable product was found, and the other five were off by 0.8 eV on average (about 80%). These checks, and any counts of repeated searches, are from calculations in our DFT code, another code. The quickest 26 of 28 steps that were searched afresh in both codes had the same sort of outcome, though in one a search found only a part of the path. Their r²SCAN+rVV10 barriers and other energies differed by a mean 0.018 eV (under 2%), and by at most 0.05 eV but for two reaction energies (0.13 and 0.28 eV), whose searches probably found different products. The other 2 weren't compared. RPBE has no dispersion term, so can put a state that dispersion binds, as it does a large adsorbed molecule, far too high. The methods' agreement is therefore also counted without it."], "members": [{"member": "Hf", "note": "Its own record lists a doubt.", "r²SCAN+rVV10": -0.86, "HSE06-D3(BJ)": -0.73, "rev-vdW-DF2": -0.79, "RPBE": -0.41}, {"member": "Sn", "note": "Its own record lists a doubt. The bond may stay as a dative one, so this is an addition across it.", "r²SCAN+rVV10": -0.87, "HSE06-D3(BJ)": -0.75, "rev-vdW-DF2": -0.81, "RPBE": -0.45}, {"member": "Ti", "note": "Its own record lists a doubt.", "r²SCAN+rVV10": -0.89, "HSE06-D3(BJ)": -0.82, "rev-vdW-DF2": -0.83, "RPBE": -0.56}, {"member": "Zr", "note": "Its own record lists a doubt. Its path starts with one bond already parted, for which no saddle was located.", "r²SCAN+rVV10": -0.86, "HSE06-D3(BJ)": -0.76, "rev-vdW-DF2": -0.8, "RPBE": -0.45}], "agreement": {"margin": 0.03, "all methods but RPBE": {"on_each_member's_sign": {"agree": 4, "disagree": 0}, "on_each_pair's_order": {"agree": 0, "disagree": 0, "too_close_to_tell": 6}}, "all methods": {"on_each_member's_sign": {"agree": 4, "disagree": 0}, "on_each_pair's_order": {"agree": 0, "disagree": 0, "too_close_to_tell": 6}}, "HSE06-D3(BJ) against r²SCAN+rVV10": {"on_each_member's_sign": {"agree": 4, "disagree": 0}, "on_each_pair's_order": {"agree": 0, "disagree": 0, "too_close_to_tell": 6}, "mean_difference": 0.105, "mean_absolute_difference_as_percent_of_the_mean_size": 12.1, "mean_absolute_difference_in_changes_between_members_as_percent_of_their_mean_size": null}, "rev-vdW-DF2 against r²SCAN+rVV10": {"on_each_member's_sign": {"agree": 4, "disagree": 0}, "on_each_pair's_order": {"agree": 0, "disagree": 0, "too_close_to_tell": 6}, "mean_difference": 0.0625, "mean_absolute_difference_as_percent_of_the_mean_size": 7.2, "mean_absolute_difference_in_changes_between_members_as_percent_of_their_mean_size": null}, "RPBE against r²SCAN+rVV10": {"on_each_member's_sign": {"agree": 4, "disagree": 0}, "on_each_pair's_order": {"agree": 0, "disagree": 0, "too_close_to_tell": 6}, "mean_difference": 0.402, "mean_absolute_difference_as_percent_of_the_mean_size": 46.3, "mean_absolute_difference_in_changes_between_members_as_percent_of_their_mean_size": null}}}, {"quantity": "the reaction energy, in eV", "methods_and_checks": ["Plane-wave PAW DFT on slabs in VASP 6.6.1, with no zero-point terms. A learned potential proposed the structures, r²SCAN+rVV10 converged them, and any other method is a single point on those. Where 17 saddles from the same search were set against experiments, mostly for small molecules on silicon and metals, r²SCAN+rVV10's energy from the gas was off by 0.38 eV on average (70% of their mean size), and too low in 16. Against seven measured activation energies of eliminations from silanes, halodisilanes and germanes in the gas, r²SCAN+rVV10 with zero-point terms was off by 0.18 eV on average (8%), and missed our mark on the changes between like reactions (0.28 eV off, or about 100% of their mean size). On those molecules ωB97M-V (7%) and CCSD(T) (5%) met our marks. The highest step of one atom's removal didn't predict the measured activation energies of eight whole etches of Si and SiO₂, and missed our mark. Three of those, all by halogens or their atoms, had a stage for which no path to a stable product was found, and the other five were off by 0.8 eV on average (about 80%). These checks, and any counts of repeated searches, are from calculations in our DFT code, another code. The quickest 26 of 28 steps that were searched afresh in both codes had the same sort of outcome, though in one a search found only a part of the path. Their r²SCAN+rVV10 barriers and other energies differed by a mean 0.018 eV (under 2%), and by at most 0.05 eV but for two reaction energies (0.13 and 0.28 eV), whose searches probably found different products. The other 2 weren't compared. RPBE has no dispersion term, so can put a state that dispersion binds, as it does a large adsorbed molecule, far too high. The methods' agreement is therefore also counted without it."], "members": [{"member": "Hf", "note": "Its path reached no stable product."}, {"member": "Sn", "note": "Its own record lists a doubt. The bond may stay as a dative one, so this is an addition across it. It's to the lowest product found, which is at another bond or site than the path. The path's own is -0.97 eV in r²SCAN+rVV10. The lowest product also has Sn85–N148 formed, and N79–Sn85 parted, which its energy includes. ", "r²SCAN+rVV10": -1.24, "HSE06-D3(BJ)": -1.04, "rev-vdW-DF2": -1.11, "RPBE": -1.05}, {"member": "Ti", "note": "Its path reached no stable product."}, {"member": "Zr", "note": "Its own record lists a doubt.", "r²SCAN+rVV10": -1.41, "HSE06-D3(BJ)": -1.25, "rev-vdW-DF2": -1.31, "RPBE": -1.24}], "agreement": {"margin": 0.03, "all methods but RPBE": {"on_each_member's_sign": {"agree": 2, "disagree": 0}, "on_each_pair's_order": {"agree": 1, "disagree": 0}}, "all methods": {"on_each_member's_sign": {"agree": 2, "disagree": 0}, "on_each_pair's_order": {"agree": 1, "disagree": 0}}, "HSE06-D3(BJ) against r²SCAN+rVV10": {"on_each_member's_sign": {"agree": 2, "disagree": 0}, "on_each_pair's_order": {"agree": 1, "disagree": 0}, "mean_difference": 0.18, "mean_absolute_difference_as_percent_of_the_mean_size": 13.6, "mean_absolute_difference_in_changes_between_members_as_percent_of_their_mean_size": 23.5}, "rev-vdW-DF2 against r²SCAN+rVV10": {"on_each_member's_sign": {"agree": 2, "disagree": 0}, "on_each_pair's_order": {"agree": 1, "disagree": 0}, "mean_difference": 0.115, "mean_absolute_difference_as_percent_of_the_mean_size": 8.7, "mean_absolute_difference_in_changes_between_members_as_percent_of_their_mean_size": 17.6}, "RPBE against r²SCAN+rVV10": {"on_each_member's_sign": {"agree": 2, "disagree": 0}, "on_each_pair's_order": {"agree": 1, "disagree": 0}, "mean_difference": 0.18, "mean_absolute_difference_as_percent_of_the_mean_size": 13.6, "mean_absolute_difference_in_changes_between_members_as_percent_of_their_mean_size": 11.8}}}]}